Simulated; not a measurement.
{"formula": "MgZnO2", "space_group": "Pmc2_1", "property": "point defect", "of": {"defect": "interstitial Mg"}, "method": {"name": "DD-RSH-CAM supercell at one k-point, with the atoms relaxed from where r²SCAN left them after a search in PBEsol, and corrected for its size, with r²SCAN's changes of energy in a larger supercell of 160 atoms", "program": "VASP 6.6.1, with our DFT code for the band gap and the permittivities, and pydefect 0.10.1 for the correction", "known_error": "This sort of defect wasn't checked systematically, but donors' levels deeper than 0.1 eV were 0.4 eV from measured ones on average, and anion vacancies' 0.2 eV; those tests had no larger supercell and no relaxation in the hybrid."}, "notes": ["Charges from +2 to 0 were calculated, in a supercell of 64 atoms whose images lie 10.0 Å apart. There, at one mean-value k-point, away from Γ, VASP relaxed 13 defect structures with PBEsol, and then, with r²SCAN, the best at each charge that the defect held. A relaxation stops, often at its first step in the second functional, once it is predicted to gain under 4 meV more in the first or 8 meV in the second, and that gain is counted. One that runs out of steps may have up to 50 meV left. The size correction (after Kumagai and Oba) uses a static permittivity of 6.5 to 7.7 by axis.", "Only its likeliest places were calculated, so a lower one may have been missed. Only the nearest neighbours are listed, so longer bonds may be left out.", "In our tests on nine oxides of Zn, Cd or main-group metals, DD-RSH-CAM's gap was always wider than the measured one, by 0.7 eV on average. So this gap may be too wide, and levels may lie nearer one edge or both than is given.", "The remaining notes are on the crystal's structure and ground state.", "The gap in r²SCAN is typically 20 to 30% too narrow, by our tests."], "caution": "Some of these results are doubtful; see the notes after them.", "values": {"host_band_gap_eV": 5.74, "stable_charges": null, "transition_levels": [{"charges": "+2/+1", "above_valence_band_eV": null, "below_conduction_band_eV": null}, {"charges": "+1/0", "above_valence_band_eV": null, "below_conduction_band_eV": null}]}, "structure": {"cell": {"a": 3.265, "b": 5.614, "c": 5.153}, "sites": [["Mg", "2a", 0, 0.1706, 0], ["Zn", "2b", 0.5, 0.3329, 0.5002], ["O", "2a", 0, 0.1638, 0.6163], ["O", "2b", 0.5, 0.3324, 0.1146]], "relaxed_in": "r²SCAN", "starting_structure": "an ordered model of a disordered alloy, made by putting other elements into a structure from the Materials Project or the Crystallography Open Database and relaxing it with the learned potential PET-OMat"}, "ground_state": {"method": "r²SCAN", "program": "our DFT code", "energy_above_hull_meV_per_atom": 51, "magnetic_order": "none"}, "notes_on_the_results": {"notes": ["VASP then relaxed the perfect cell and two of the defect's structures in DD-RSH-CAM, on the same lattice. The perfect cell's atoms moved by up to 0.01 Å, which gained 0.01 eV, and the defect's structures were given the same moves beforehand. The valence-band top is the perfect cell's highest level, moved by r²SCAN's step from its k-point to the true top. The gap of 5.74 eV is DD-RSH-CAM's by our DFT code on r²SCAN's structure, plus the 0.01 eV by which relaxing widened it at the cell's k-point. DD-RSH-CAM's share of exact exchange falls from 100% at short range to 30% at long range, which is the inverse of the crystal's electronic permittivity, and is half way between at 0.3 Å.", "With r²SCAN, VASP also relaxed the states that are stable or nearly so in a larger supercell, of 160 atoms whose images lie 13.1 Å apart, and corrected them likewise. That changed their energies by −0.05 eV at +2. DD-RSH-CAM wasn't run in that cell, and its energies at those charges are given the same changes.", "As the Fermi level rises through the gap, the defect's charge seems to go from +2 to +1, then 0. (+2/+1) isn't settled: at a charge of +1, no state was found that holds its electron, but with a calculated band mass of 0.3 free-electron masses that would be bound too tightly for a hydrogen-like model. (+1/0) isn't settled: at a charge of +1, no state was found that holds its electron, but with a calculated band mass of 0.3 free-electron masses that would be bound too tightly for a hydrogen-like model. It isn't known whether the defect can turn negative.", "Counting from the valence-band top, the study from r²SCAN's energies, in HSE06's gap of 3.9 eV, has (+2/+1) not settled; (+1/0) not settled. Not all of that study's levels are settled.", "At a charge of +2, it has 6 O at 2.02 to 2.23 Å, 2 Zn at 2.41 Å and 1 Mg at 2.42 Å.", "In DD-RSH-CAM some of the charge is in a band at a charge of +1, so that state is left out.", "The defect's own relaxation in DD-RSH-CAM gained 0.03 eV at +2.", "These further numbers aren't settled. A state at a charge of +1 isn't counted, since some of the charge is in a band. If it is counted, then by DD-RSH-CAM's own states, at +2 and +1, (+2/+1) lies 0.60 eV below the conduction-band bottom. The energy of so spread an electron depends on the cell. At its one k-point, the perfect crystal's lowest empty level lies 0.87 eV above the conduction-band bottom, and the electron gains up to 0.58 eV by exchange with itself.", "Another form of this crystal is 1 meV per atom lower, so this one may be unstable to a distortion that this supercell can't hold."]}, "run_times": {"this_property": ["Our DFT code, r²SCAN DFPT permittivity and Born charges with their ground state (8 atoms, 160 k-points, further k-points of its own for the field's response): 12 s on 16 vCPUs (AMD EPYC).", "Our DFT code, RPA@r²SCAN dielectric matrix at one q-point with its ground state (8 atoms, 4 k-points, 848 empty bands, 150 eV screening cutoff): 17 s on 4 vCPUs (AMD EPYC).", "Our DFT code, DD-RSH-CAM single point (8 atoms, 108 k-points): 22 s on 16 vCPUs (AMD EPYC).", "Our DFT code, DD-RSH-CAM's screened stand-in single point with band energies (8 atoms, 108 k-points, bands at 4 k-points): 39 s on 16 vCPUs (AMD EPYC).", "Our DFT code, r²SCAN single point (8 atoms, 90 k-points): 12 s on 4 vCPUs (Intel Xeon).", "Our DFT code, HSE06 single point with band energies (8 atoms, 108 k-points, bands at 4 k-points): 38 s on 16 vCPUs (AMD EPYC).", "Our DFT code, r²SCAN single point with band energies (8 atoms, 250 k-points, bands at 4 k-points): 14 s on 4 vCPUs (Intel Xeon).", "Our DFT code, r²SCAN DFPT Γ-point phonons, permittivity and Born charges with their ground state (8 atoms, 160 k-points, further k-points of its own for the field's response): 16 s on 16 vCPUs (AMD EPYC).", "pydefect, finite-size charge corrections, 11 runs: 2 to 4 s each on 4 vCPUs (AMD EPYC), summing to 31 s.", "Its runs, timed or not, include those on the perfect crystal, and the semilocal search for the defect's structures."]}}